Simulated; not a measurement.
{"formula": "CrZr6I12", "space_group": "R-3", "property": "electric field gradients and quadrupole couplings", "method": {"name": "r²SCAN+rVV10", "program": "dft", "known_error": "In our tests on 74 crystals, 83 quadrupole couplings of various elements lay typically 10% from the measured ones, and within 25% four times in five, though small ones can be far off."}, "notes": ["The gradients are for atoms at rest. Vzz is the tensor's principal value of largest size. A coupling is the size of eQVzz/h, for the isotope's tabulated quadrupole moment Q (Stone, IAEA, INDC(NDS)-0833, 2021). A site's number counts its element's sites in the structure's order.", "Spin–orbit coupling is left out, which can move the gradients at and beside I. In our tests it moved some heavy elements' by next to nothing, and Bi's in Bi₂Se₃ by over half.", "The remaining notes are on the crystal's structure and ground state.", "r²SCAN puts the magnetic metals Cr, Fe and Co too low in energy beside many of their compounds, so this crystal's energy above the hull may be too high."], "caution": "Some of these results are doubtful; see the notes after them.", "structure": {"cell": {"a": 14.855, "c": 10.134}, "sites": [["Cr", "3a", 0, 0, 0], ["Zr", "18f", 0.0434, 0.151, 0.8578], ["I", "18f", 0.0241, 0.5874, 0.6652], ["I", "18f", 0.0516, 0.1789, 0.3289]], "relaxed_in": "r²SCAN+rVV10", "starting_structure": "a calculated one from the Materials Cloud three-dimensional crystals database, as copied in the data set Massive Atomic Diversity"}, "values": {"sites": {"Cr": {"Vzz_1e21_V_per_m2": 0.111, "asymmetry": 0.0, "isotope": "53Cr", "quadrupole_coupling_size_MHz": 0.404, "highest_NQR_line_MHz": 0.202}, "Zr": {"Vzz_1e21_V_per_m2": -3.26, "asymmetry": 0.88, "isotope": "91Zr", "quadrupole_coupling_size_MHz": 13.9, "highest_NQR_line_MHz": 3.74}, "I1": {"Vzz_1e21_V_per_m2": -25.5, "asymmetry": 0.68, "Vzz_axis": "at 89° to its shortest bond (to Zr)", "isotope": "127I", "quadrupole_coupling_size_MHz": 425, "highest_NQR_line_MHz": 118}, "I2": {"Vzz_1e21_V_per_m2": -19.3, "asymmetry": 0.31, "Vzz_axis": "at 89° to its shortest bond (to Zr)", "isotope": "127I", "quadrupole_coupling_size_MHz": 321, "highest_NQR_line_MHz": 94.6}}}, "ground_state": {"method": "r²SCAN+rVV10", "program": "dft", "energy_above_hull_meV_per_atom": 1, "magnetic_order": "none"}, "notes_on_the_results": {"notes": ["By Löwdin's projections, I1's p orbital along the axis of Vzz holds 1.88 electrons, and the two across it 1.71 each on average; I2's p orbital along the axis of Vzz holds 1.85 electrons, and the two across it 1.71 each on average. These counts move charge from anions to cations, so they compare only between sites with like neighbours, and to about 0.03 electron. In our tests an imbalance of under 0.2 electron followed the gradient poorly.", "Where the asymmetry is near 1, Vzz's sign and axis say little.", "The remaining notes are on the crystal's structure and ground state.", "At its size, the gap in r²SCAN+rVV10 is typically 20 to 40% too narrow, by our tests, and can be under half the real one."]}, "run_times": {"this_property": ["r²SCAN+rVV10 single point with electric field gradients (19 atoms, 4×4×4 k-mesh): 15 s on 16 vCPUs (AMD EPYC).", "r²SCAN+rVV10 single point (19 atoms, 4×4×4 k-mesh): 23 s on 16 vCPUs (AMD EPYC).", "Together these used 10 vCPU-minutes."]}}